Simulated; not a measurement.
{"step": "SiH3CH3* → CH3* + SiH3*", "covered_by": "N(CH3)2*, 5 in the cell, or 4.0 a nm²", "face": "tetragonal WSi₂(112)", "about": "Part of a network of reactions for the thermal atomic layer deposition of WSi2 on itself. The slab was cut from the crystal at rev-vdW-DF2's lattice (a = 3.226, c = 7.858 Å), and is 8.4 Å thick, with its lowest 57% of atoms held and Si outermost. In rev-vdW-DF2 it had the lowest surface energy of 19 endings of 9 low-index faces that aren't polar, each in its smallest cell, at chemical potentials midway between those of the film's equilibria with its two neighbouring solids. In rev-vdW-DF2's tests of this slab with Cl, CO and an adatom, a finer k-mesh than the energies' moved an energy of adsorption by up to 0.005 eV (0.3%), a wider cell (where the site was the same) by 0.04 eV (2.4%), and more held layers by 0.09 eV (5.5%), where the percentages are of those energies' mean size. Its outer atoms shift off their symmetric places, in patterns that lie within 0.02 eV a cell of one another. The film is taken to be this form of the crystal, though it may grow in another, or be amorphous.", "method": "Plane-wave PAW DFT in our DFT code. rev-vdW-DF2 made the structures and vibrations, from starts that learned potentials proposed, and r²SCAN+rVV10, optB88-vdW and RPBE are single points on those structures. optB88-vdW is close kin to rev-vdW-DF2, so their agreement shows little. RPBE has no dispersion, so it binds large fragments too weakly, to the slab and to each other. A star marks what is adsorbed. Energies are electronic, with no zero-point energy unless they say so. PET-MAD ran with D3 dispersion. The slab is W24Si60, with its lowest 48 atoms held, in a cell of 1.24 nm² by 27.5 Å, with a dipole correction. Its k-mesh is 2×2 shifted for structures and 3×3 for energies, which are extrapolated from a Gaussian smearing of 0.2 eV. Each energy had a search for lower electronic states. rev-vdW-DF2's also tested for a magnet, and the other methods have spin only where it found one. In a bond or a structure the slab's atoms are marked (s) and the layer's (l), and z is from the slab's highest atom under the layer alone. Atoms count as bonded within 1.22 times the sum of their covalent radii plus 0.1 Å, and hollows of different stacking aren't told apart. Wavenumbers are with the slab held still, so by the reduced mass the stretch of a bond to one of its atoms is too low, by up to about half where that atom is much the lighter. The layer is held still too, so the stretch of a heavy atom's bond to one of its light atoms can be several times too low. The layer's copies are spectators, and whatever the equation names is added to them. Every structure has that same count, which stay whole on the slab but are arranged anew, and its energy is taken against the layer alone, as its own search arranged it, which needn't be the lowest way. What is added can squeeze the spectators into the rest of a small cell, which can cost more than on a wide face at this coverage. Only a metal atom that is added, bare or in a complex, may bond to spectators, and not if one of its ligands is their like. Any other bond to one counts as another species, and so as another step. Whether such a layer would form, or last at a process's temperature, isn't tested here. Each reactant and product is at its lowest found, in a cell of its own with the whole layer. But SiH3CH3* was sought by landing the free molecule, so a lower form may lie behind a barrier. A path may pass through such a form, and the values still count from the given one.", "the_layer_alone_in_rev-vdW-DF2": {"copies_by_their_bonds": {"N to 1 Si": 5}}, "search": "The learned potential PET-MAD began 18 scans and 40 guesses with the bonds half made, tried tops in 112 further arrangements of the spectators, and refined the lowest. DFT tried 2 of its lowest paths, and a lower one may exist. Moves between sites, of the spectators too, are taken to be faster than the step.", "known_errors": ["Against 15 barriers of small molecules on Ru, Rh, Ir and NiAl, derived from measurements (three are those of functionals that match molecular beams, one of them RPBE), the mean absolute error was 0.41 eV (46% of the mean size) in rev-vdW-DF2, 0.50 (55%) in r²SCAN+rVV10, 0.35 (39%) in optB88-vdW and 0.16 (18%) in RPBE. On average rev-vdW-DF2 put the 7 from the gas 0.56 eV (77%) too low, the 5 splittings on the surface 0.29 eV (31%) too low and the 3 recombinations 0.28 eV (22%) too high. In rev-vdW-DF2, 29 differences between them of over 0.2 eV (0.87 on average) were 58% off, and 86% had the right sign. So rev-vdW-DF2 missed our pass mark (0.2 eV and 25%, with differences under 50% off and 85% right in sign). RPBE met it. Trends between faces are barely tested. No measured case had a halogen, a precursor or a large ligand, or was on Mo or a silicide.", "That check is of clean faces. Among spectators only two values were checked, water's binding among O on Ru and CO's barrier to burning among O on Rh (with 0.44 of a layer, against the measured 0.5), and the mean absolute error was 0.18 eV (20% of the mean size) in rev-vdW-DF2, 0.33 (37%) in r²SCAN+rVV10, 0.18 (21%) in optB88-vdW and 0.27 (30%) in RPBE. These are too few for a pass.", "A lower arrangement may exist. A fragment that is no step's reactant has seldom had such a start.", "Of 161 random states and tops on covered faces, a search twice as long from another seed found one lower by over 0.1 eV for 29 (18%), by 1.12 eV at most, and only a higher one for 25. It found one for 1 of the 2 that had none.", "In 14 random cases with no spin in the narrower cells, VASP's r²SCAN+rVV10 gave the saddles' heights over their two ends within 0.008 eV of this program's on average (1.0% of their mean size), and 0.04 eV at worst."], "outcome": "The top is a saddle that was converged on DFT's forces, with a negative curvature along its mode. DFT relaxations from its two sides gave the structures before and after it. Those could stop at 0.05 eV/Å, so either may be a shelf and no true minimum.", "top_above_the_reactants_eV": {"covered": {"rev-vdW-DF2": 1.79, "r²SCAN+rVV10": 1.82, "optB88-vdW": 1.82, "RPBE": 2.16, "range": "0.37 eV, 19% of their mean size (0.03 eV without RPBE)"}, "clean": {"rev-vdW-DF2": 1.21, "r²SCAN+rVV10": 1.19, "optB88-vdW": 1.32, "RPBE": 1.45}}, "top_above_the_free_molecule_eV": {"covered": {"rev-vdW-DF2": 1.49, "r²SCAN+rVV10": 1.51, "optB88-vdW": 1.42, "RPBE": 2.36, "range": "0.94 eV, 55% of their mean size (0.09 eV without RPBE)", "signs": "agree"}, "clean": {"rev-vdW-DF2": 0.9, "r²SCAN+rVV10": 0.87, "optB88-vdW": 0.95, "RPBE": 1.6}}, "top_above_the_products_eV": {"covered": {"rev-vdW-DF2": 2.23, "r²SCAN+rVV10": 2.39, "optB88-vdW": 2.26, "RPBE": 1.84, "range": "0.55 eV, 25% of their mean size (0.16 eV without RPBE)"}, "clean": {"rev-vdW-DF2": 2.41, "r²SCAN+rVV10": 2.55, "optB88-vdW": 2.49, "RPBE": 2.64}}, "reaction_energy_eV": {"covered": {"rev-vdW-DF2": -0.44, "r²SCAN+rVV10": -0.57, "optB88-vdW": -0.44, "RPBE": 0.32, "range": "0.89 eV, 201% of their mean size (0.13 eV without RPBE)", "signs": "differ, but only by RPBE's"}, "clean": {"rev-vdW-DF2": -1.2, "r²SCAN+rVV10": -1.36, "optB88-vdW": -1.17, "RPBE": -1.19}}, "rates": {"about": "By transition-state theory, at kT/h over the highest in free energy of the top and the two sides, with no tunnelling, diffusion or count of equivalent paths. Where two fragments meet, a constant is per site, and is to be multiplied by both coverages. The adsorbate's atoms vibrate harmonically on a rigid slab, with imaginary modes and those under 50 cm⁻¹ raised to that, which understates the entropy of what is loosely bound. They leave out the layer's own vibrations and the entropy of its arrangements.", "°C": [200, 300, 400], "forward": {"rev-vdW-DF2_zero_point_change_to_the_top_eV": -0.09, "rev-vdW-DF2_prefactor_over_the_top_at_300_°C_per_s": "3.8e+12", "log10_rate_constant_per_s": {"rev-vdW-DF2": [-5.6, -2.3, 0.0], "r²SCAN+rVV10": [-5.9, -2.6, -0.3], "optB88-vdW": [-5.9, -2.6, -0.3], "RPBE": [-9.5, -5.6, -2.8], "range": [3.9, 3.3, 2.8], "range_without_RPBE": [0.3, 0.3, 0.3]}}, "backward": {"rev-vdW-DF2_zero_point_change_to_the_top_eV": -0.09, "rev-vdW-DF2_prefactor_over_the_top_at_300_°C_per_s": "2.1e+14", "log10_rate_constant_per_s": {"rev-vdW-DF2": [-8.6, -4.5, -1.6], "r²SCAN+rVV10": [-10.3, -5.9, -2.8], "optB88-vdW": [-8.9, -4.8, -1.9], "RPBE": [-4.5, -1.1, 1.3], "range": [5.8, 4.8, 4.1], "range_without_RPBE": [1.7, 1.4, 1.2]}}, "from_the_gas": {"about": "Of an ideal gas that is trapped at every collision, and then either leaves or takes this step, on 15 sites a nm². It assumes a free way to where the path begins, which may be a ready hole in the layer, so the real chance may be orders of magnitude lower.", "collisions_per_site_and_s_at_10_Pa": [12000.0, 11000.0, 10000.0], "log10_chance_per_collision_if_the_way_in_is_free": {"rev-vdW-DF2": [-18.0, -15.1, -13.0], "r²SCAN+rVV10": [-18.2, -15.2, -13.2], "optB88-vdW": [-17.2, -14.5, -12.5], "RPBE": [-27.2, -22.7, -19.5], "range": [10.0, 8.2, 7.0], "range_without_RPBE": [1.0, 0.7, 0.7]}}}, "in_rev-vdW-DF2": {"apart": {"SiH3CH3*": "it lies clear of the slab", "CH3*": "C to 1 Si", "SiH3*": "Si to 1 Si"}, "along_the_path": {"before": {"eV_against_the_top_on_the_structures_mesh": -1.73, "parting_C1–Si5_Å": 1.88, "bonded": "it lies clear of the slab"}, "top": {"eV_against_the_top_on_the_structures_mesh": 0.0, "parting_C1–Si5_Å": 2.58, "bonded": "C to 1 Si"}, "after": {"eV_against_the_top_on_the_structures_mesh": -0.32, "parting_C1–Si5_Å": 3.48, "bonded": "C to 1 Si"}}, "at_the_top": {"bonds_to_the_slab_Å": {"C1–Si(s)": [2.05]}, "own_bonds_Å": {"C1–H2": 1.09, "C1–H3": 1.09, "C1–H4": 1.09, "Si5–H6": 1.5, "Si5–H7": 1.49, "Si5–H8": 1.5}, "bader_charge_e": -0.34, "bader_charges_e": {"C1": -0.59, "H2": 0.05, "H3": 0.04, "H4": 0.05, "Si5": 2.06, "H6": -0.65, "H7": -0.65, "H8": -0.65}, "work_function_eV": {"the_layer_alone": 3.69, "with_it": 3.72}, "moment_of_the_cell_μB": 0.46, "wavenumbers_cm-1": "487i 37 58 70 148 182 207 216 274 304 698 803 859 876 901 909 1338 1353 2100 2149 2156 2968 3109 3133", "to_the_nearest_spectators_Å": ["H4–H(l) 2.00", "H3–H(l) 2.08", "H3–H(l) 2.16"], "structure_Å": "C1 0.00 0.00 1.93; H2 1.05 -0.28 2.01; H3 -0.25 1.01 2.27; H4 -0.71 -0.79 2.17; Si5 -0.02 -0.12 4.51; H6 0.07 -1.44 5.20; H7 1.07 0.79 4.96; H8 -1.36 0.51 4.77; Si(s) -0.23 0.16 -0.10; H(l) -2.66 -1.16 1.91; H(l) -2.10 1.96 2.26; H(l) 0.99 2.75 2.54"}}, "notes": ["The two faces' tops are bound in unlike ways, so their difference includes a change of path.", "In RPBE the reactant lies above the free molecule at this structure, so barriers and rates from that state mean little there."], "doubts": ["Some of these results are doubtful; see the notes after them."], "notes_on_the_results": {"doubts": ["In rev-vdW-DF2 2 of 3 starts of SiH3* on the clean face didn't stay as they were. The lowest of those became SiH2* + H*, 0.44 eV below the given state, which may be short-lived.", "Past the top one product has yet to bond to the surface. DFT didn't follow the rest of the way, so the barrier may be too low."]}, "run_times": ["a search for a fragment's layers with the learned potential PET-MAD (165 atoms): 5,395 s on 16 vCPUs (AMD EPYC).", "anneals by molecular dynamics, and relaxations with a learned potential, and not DFT (129 atoms): 86 s on one shared H100.", "relaxations with a learned potential, and not DFT (129 atoms): 1 s on one shared H100.", "rev-vdW-DF2 relaxation of a slab in our DFT code, 5 runs (129 atoms): 134 to 363 s each on 16 vCPUs (AMD EPYC, Intel Xeon).", "rev-vdW-DF2 single point on a slab in our DFT code, with a search for lower electronic states, 4 runs (129 to 137 atoms): 40 to 977 s each on 16 vCPUs (AMD EPYC, Intel Xeon).", "a search for a fragment's poses with the learned potential PET-MAD (92 atoms): 195 s on 16 vCPUs (AMD EPYC).", "a search for a step's saddles with the learned potential PET-MAD, 2 runs (92 to 137 atoms): 1,506 to 3,870 s each on 16 vCPUs (AMD EPYC).", "a search for a fragment's poses among spectators with the learned potential PET-MAD (137 atoms): 992 s on 16 vCPUs (Intel Xeon).", "rev-vdW-DF2 search for a saddle and its ends in our DFT code, with the learned potential PET-MAD choosing the steps, 2 runs (137 atoms): 1,706 to 2,117 s each on 16 vCPUs (AMD EPYC, Intel Xeon).", "r²SCAN+rVV10 single point on a slab in our DFT code, with a search for lower electronic states (129 atoms): 128 s on 16 vCPUs (AMD EPYC).", "optB88-vdW single point on a slab in our DFT code, with a search for lower electronic states (129 atoms): 52 s on 16 vCPUs (AMD EPYC).", "RPBE single point on a slab in our DFT code, with a search for lower electronic states (129 atoms): 35 s on 16 vCPUs (AMD EPYC).", "r²SCAN+rVV10 single point on a slab in our DFT code, with a search for lower electronic states, 2 runs (137 atoms): 468 to 488 s each on 32 vCPUs (AMD EPYC, Intel Xeon).", "optB88-vdW single point on a slab in our DFT code, with a search for lower electronic states, 2 runs (137 atoms): 165 to 216 s each on 32 vCPUs (AMD EPYC, Intel Xeon).", "RPBE single point on a slab in our DFT code, with a search for lower electronic states, 2 runs (137 atoms): 214 to 378 s each on 32 vCPUs (Intel Xeon).", "rev-vdW-DF2 force constants of an adsorbate by finite differences in our DFT code, 4 runs (137 atoms): 530 to 959 s each on 16 vCPUs (AMD EPYC, Intel Xeon).", "rev-vdW-DF2 single point on a slab in our DFT code, with a search for lower electronic states (137 atoms): 584 s on 32 vCPUs (Intel Xeon)."]}